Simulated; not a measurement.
{"material": "amorphous Ta₀.₆Zn₀.₄O₁.₆₃N₀.₁₈ on Ge", "family": "amorphous insulators on silicon, germanium and other cubic channels", "design": {"channel": "Ge", "host": "Ta", "guest": "Zn", "share": 0.4, "nitrogen": 0.1}, "what": "one cell of amorphous Ta₀.₆Zn₀.₄O₁.₆₃N₀.₁₈", "formula": "Ta23Zn15N7O62", "method": "Quenched from the melt with the learned potential PET-MAD, which also gave the vibrations, and relaxed with its cell in r²SCAN (our DFT code). The gap with vibrations is from one snapshot, so its difference from the gap at rest is noisy. A gap is at Γ. It passes over one filled level for every 20 anions, and up to as many empty ones that are spread over fewer than ten atoms. The optical permittivity is from r²SCAN in VASP.", "check_against_measurements": {"summary": "This method failed its check, against internal photoemission from one group on 12 channels and photoemission from seven groups on silicon. Between channels, a change in the insulator's conduction edge over the channel's valence edge was 0.68 eV off (root mean square), where 0.5 was allowed and predicting no change gives 0.70. A change of insulator was 0.69 eV off for electrons, against 0.64, and 0.87 for holes, against 0.92. Without silica, both were about twice as far off as predicting no change. Against internal photoemission, the conduction edges of insulators other than silica lay 0.5 eV too low on silicon, on average, and 0.5 eV too high on germanium. Barriers for holes were 0.7 eV too high on average, and Al₂O₃'s and HfO₂'s on silicon 0.9 to 2.3 eV too high. Nine of the alloy channels weren't compared, SiGe among them. The channel's gap, which the barrier for electrons subtracts, is unchecked, as are the density, the permittivity and the bonds.", "properties": {}}, "caveats": ["By our own rule, a cell is partly crystallised if its cations' strongest Bragg peak is over half a perfect crystal's. Glassy ones have 0.15 to 0.4 of it, and some lie between.", "The hybrid's gaps of these glasses can miss those of real films by about 2 eV either way. Silica's is 9.9 eV against a measured 8.9 (Afanas'ev and Stesmans, 2000)."], "quench_ps": 15.3, "partly_crystallised": false, "density_g_cm3": 6.921, "optical_permittivity_zz": 4.279, "gap_ev": {"r2scan": 3.488, "hse06": 4.476, "dielectric_dependent_pbe0": 5.098, "dielectric_dependent_pbe0_with_vibrations": 4.889}, "cations": {"Ta": {"anions_around": 5.565, "median_bond_angstrom": 1.959}, "Zn": {"anions_around": 4.133, "median_bond_angstrom": 1.979}}, "largest_force_left_ev_angstrom": 0.035, "structure_from_learned_potential": {"lattice_angstrom": [[11.484, 0.0, 0.0], [0.0, 11.484, 0.0], [0.0, 0.0, 11.484]], "sites_fractional": [["Ta", 0.8414, 0.2624, 0.4679], ["O", 0.0049, 0.226, 0.511], ["O", 0.9132, 0.0945, 0.6829], ["Ta", 0.2417, 0.9119, 0.2105], ["O", 0.4392, 0.1067, 0.1915], ["O", 0.1854, 0.0826, 0.1771], ["O", 0.4648, 0.8029, 0.4849], ["Zn", 0.9874, 0.8626, 0.3439], ["O", 0.6507, 0.0138, 0.2934], ["O", 0.4507, 0.6409, 0.1811], ["O", 0.7858, 0.402, 0.0635], ["O", 0.6075, 0.4797, 0.2302], ["O", 0.9299, 0.4709, 0.4787], ["O", 0.3878, 0.216, 0.6834], ["Zn", 0.5384, 0.8301, 0.6375], ["Ta", 0.0683, 0.75, 0.5858], ["Zn", 0.0524, 0.2802, 0.9913], ["O", 0.1337, 0.8883, 0.8199], ["Ta", 0.8347, 0.3046, 0.192], ["Ta", 0.4534, 0.2306, 0.5214], ["O", 0.7843, 0.0447, 0.8648], ["Ta", 0.019, 0.0497, 0.5656], ["Ta", 0.2966, 0.178, 0.2685], ["Zn", 0.3757, 0.9487, 0.4756], ["O", 0.2966, 0.0132, 0.3482], ["O", 0.6046, 0.7048, 0.7224], ["O", 0.0956, 0.5953, 0.1994], ["Zn", 0.8032, 0.8198, 0.5458], ["N", 0.1696, 0.0659, 0.6329], ["O", 0.2283, 0.5927, 0.9541], ["O", 0.6047, 0.136, 0.7073], ["N", 0.2789, 0.886, 0.0512], ["Ta", 0.2702, 0.9103, 0.7112], ["Ta", 0.8107, 0.4237, 0.9008], ["O", 0.8429, 0.8582, 0.1397], ["Zn", 0.657, 0.2961, 0.6894], ["O", 0.1306, 0.239, 0.3196], ["N", 0.8001, 0.7878, 0.8884], ["O", 0.9446, 0.4189, 0.251], ["Zn", 0.0274, 0.1212, 0.2551], ["Ta", 0.1801, 0.7205, 0.8507], ["O", 0.9708, 0.9929, 0.9796], ["Ta", 0.4849, 0.0723, 0.805], ["Ta", 0.0835, 0.5698, 0.0388], ["Zn", 0.3109, 0.4165, 0.0594], ["Zn", 0.9412, 0.1265, 0.85], ["O", 0.9696, 0.8871, 0.5925], ["Ta", 0.5642, 0.5719, 0.0952], ["N", 0.0752, 0.6623, 0.7329], ["O", 0.9124, 0.3004, 0.8796], ["Zn", 0.1253, 0.9325, 0.9907], ["Ta", 0.1549, 0.3146, 0.4657], ["Ta", 0.7714, 0.7572, 0.2431], ["O", 0.5596, 0.3553, 0.5624], ["Ta", 0.0088, 0.5471, 0.3358], ["O", 0.8269, 0.843, 0.3812], ["O", 0.4227, 0.9614, 0.6543], ["O", 0.7582, 0.1377, 0.5123], ["O", 0.6861, 0.5403, 0.5015], ["O", 0.7986, 0.3496, 0.6109], ["O", 0.6146, 0.7648, 0.3077], ["O", 0.9499, 0.221, 0.1119], ["O", 0.6998, 0.6653, 0.1219], ["O", 0.0505, 0.689, 0.4321], ["N", 0.3289, 0.7761, 0.7956], ["O", 0.8767, 0.6798, 0.5929], ["O", 0.5041, 0.1636, 0.9387], ["O", 0.6838, 0.9191, 0.5949], ["O", 0.6846, 0.2213, 0.156], ["Zn", 0.7473, 0.0403, 0.6989], ["O", 0.0612, 0.7303, 0.9786], ["O", 0.878, 0.1902, 0.3158], ["Zn", 0.4014, 0.8366, 0.9487], ["O", 0.9434, 0.536, 0.958], ["O", 0.1768, 0.3161, 0.6372], ["O", 0.5062, 0.3008, 0.3642], ["O", 0.471, 0.4472, 0.0178], ["O", 0.7453, 0.3549, 0.3627], ["O", 0.3176, 0.3077, 0.1807], ["O", 0.5001, 0.0845, 0.4794], ["O", 0.5307, 0.9291, 0.8583], ["O", 0.827, 0.5285, 0.7604], ["O", 0.5232, 0.7183, 0.9785], ["O", 0.331, 0.7928, 0.2925], ["O", 0.0926, 0.8575, 0.2218], ["Ta", 0.4644, 0.7132, 0.346], ["Ta", 0.2214, 0.1867, 0.7327], ["O", 0.1434, 0.411, 0.0347], ["O", 0.471, 0.5587, 0.4045], ["O", 0.6707, 0.5537, 0.929], ["N", 0.209, 0.8314, 0.5752], ["Ta", 0.5993, 0.0828, 0.1631], ["O", 0.6753, 0.3422, 0.8476], ["Ta", 0.6497, 0.7054, 0.874], ["Ta", 0.589, 0.4365, 0.39], ["Zn", 0.9236, 0.6761, 0.8314], ["Ta", 0.8157, 0.9301, 0.979], ["N", 0.3067, 0.2478, 0.4419], ["O", 0.3118, 0.0586, 0.8206], ["O", 0.6675, 0.9796, 0.0546], ["O", 0.0214, 0.0187, 0.4031], ["Ta", 0.8193, 0.5257, 0.5884], ["O", 0.1178, 0.1927, 0.8595], ["O", 0.1454, 0.4654, 0.4082], ["Zn", 0.5473, 0.3184, 0.9514], ["Zn", 0.6545, 0.0127, 0.456], ["O", 0.8731, 0.6366, 0.2869]]}, "structure_after_r2scan": {"lattice_angstrom": [[11.512, 0.328, -0.089], [0.328, 11.394, 0.15], [-0.089, 0.15, 11.411]], "sites_fractional": [["Ta", 0.8531, 0.2503, 0.4737], ["O", 0.0145, 0.2146, 0.521], ["O", 0.9351, 0.0708, 0.689], ["Ta", 0.2303, 0.9233, 0.216], ["O", 0.4361, 0.1158, 0.1811], ["O", 0.1884, 0.0989, 0.1733], ["O", 0.4621, 0.7979, 0.4775], ["Zn", 0.9526, 0.9002, 0.32], ["O", 0.6589, 0.0409, 0.2778], ["O", 0.4588, 0.6475, 0.1718], ["O", 0.7727, 0.4173, 0.0631], ["O", 0.6077, 0.4752, 0.23], ["O", 0.9291, 0.4495, 0.4778], ["O", 0.3963, 0.2032, 0.6924], ["Zn", 0.5464, 0.8284, 0.62], ["Ta", 0.0582, 0.7411, 0.5866], ["Zn", 0.0496, 0.2783, 0.9965], ["O", 0.1351, 0.8914, 0.8305], ["Ta", 0.8229, 0.3186, 0.1972], ["Ta", 0.4642, 0.2227, 0.5276], ["O", 0.7783, 0.0528, 0.8568], ["Ta", 0.0414, 0.0161, 0.5738], ["Ta", 0.2989, 0.1889, 0.2693], ["Zn", 0.3949, 0.9596, 0.472], ["O", 0.3066, 0.0153, 0.3425], ["O", 0.6188, 0.6992, 0.7076], ["O", 0.0842, 0.5904, 0.2038], ["Zn", 0.7964, 0.8041, 0.5388], ["N", 0.1806, 0.0765, 0.647], ["O", 0.2308, 0.588, 0.967], ["O", 0.6054, 0.1354, 0.6951], ["N", 0.2688, 0.8852, 0.0616], ["Ta", 0.2708, 0.9128, 0.7197], ["Ta", 0.8039, 0.4328, 0.899], ["O", 0.8411, 0.8541, 0.1389], ["Zn", 0.6554, 0.298, 0.6954], ["O", 0.135, 0.2389, 0.3274], ["N", 0.7998, 0.7926, 0.8813], ["O", 0.9297, 0.4281, 0.2482], ["Zn", 0.0319, 0.1357, 0.2509], ["Ta", 0.177, 0.7192, 0.8552], ["O", 0.9612, 0.9987, 0.9837], ["Ta", 0.4984, 0.0654, 0.8004], ["Ta", 0.0766, 0.5651, 0.0423], ["Zn", 0.3173, 0.4337, 0.0566], ["Zn", 0.94, 0.1301, 0.8483], ["O", 0.9481, 0.8718, 0.5894], ["Ta", 0.5742, 0.5724, 0.0834], ["N", 0.0737, 0.6591, 0.7393], ["O", 0.9079, 0.3029, 0.8833], ["Zn", 0.1118, 0.9257, 0.0], ["Ta", 0.157, 0.3039, 0.4805], ["Ta", 0.7621, 0.7593, 0.2432], ["O", 0.5567, 0.3544, 0.5636], ["Ta", 0.007, 0.5433, 0.3438], ["O", 0.8059, 0.8649, 0.3771], ["O", 0.4187, 0.9522, 0.6498], ["O", 0.7748, 0.124, 0.5178], ["O", 0.6822, 0.5372, 0.4946], ["O", 0.7968, 0.3411, 0.6122], ["O", 0.6033, 0.7783, 0.2966], ["O", 0.9412, 0.2325, 0.117], ["O", 0.7083, 0.6557, 0.1314], ["O", 0.0667, 0.6709, 0.4401], ["N", 0.3264, 0.7684, 0.802], ["O", 0.8838, 0.6635, 0.5785], ["O", 0.5216, 0.1504, 0.9356], ["O", 0.6857, 0.9161, 0.5901], ["O", 0.6708, 0.2352, 0.1259], ["Zn", 0.761, 0.0352, 0.6856], ["O", 0.0618, 0.7311, 0.9836], ["O", 0.8808, 0.1906, 0.3163], ["Zn", 0.3825, 0.8117, 0.9729], ["O", 0.9371, 0.5408, 0.9589], ["O", 0.1849, 0.3217, 0.65], ["O", 0.5047, 0.2964, 0.367], ["O", 0.483, 0.4462, 0.0184], ["O", 0.7437, 0.3449, 0.3644], ["O", 0.3137, 0.3251, 0.1857], ["O", 0.5171, 0.079, 0.4749], ["O", 0.5624, 0.9111, 0.8359], ["O", 0.8284, 0.5262, 0.7538], ["O", 0.5222, 0.7214, 0.9778], ["O", 0.3129, 0.7869, 0.2947], ["O", 0.0769, 0.8853, 0.2192], ["Ta", 0.4575, 0.7133, 0.3347], ["Ta", 0.2289, 0.1874, 0.7486], ["O", 0.1403, 0.4083, 0.0322], ["O", 0.4642, 0.5582, 0.3983], ["O", 0.673, 0.5772, 0.9231], ["N", 0.1704, 0.8618, 0.5873], ["Ta", 0.5935, 0.0936, 0.143], ["O", 0.6724, 0.3511, 0.8494], ["Ta", 0.6418, 0.7365, 0.8593], ["Ta", 0.5844, 0.4321, 0.3887], ["Zn", 0.9181, 0.6738, 0.827], ["Ta", 0.8115, 0.9336, 0.9731], ["N", 0.3122, 0.2385, 0.4506], ["O", 0.3282, 0.0457, 0.8304], ["O", 0.6635, 0.9748, 0.0477], ["O", 0.0265, 0.0176, 0.4103], ["Ta", 0.8161, 0.5143, 0.5828], ["O", 0.121, 0.1887, 0.8708], ["O", 0.1441, 0.4543, 0.4137], ["Zn", 0.5743, 0.3053, 0.9781], ["Zn", 0.6772, 0.0076, 0.4389], ["O", 0.868, 0.6466, 0.3158]]}, "run_times": ["r²SCAN and HSE06 on the channel's crystal in our DFT code (8 atoms): 44 s on 16 vCPUs (Intel Xeon).", "melt, quench and vibrations of the glass with PET-MAD, 6 runs (107 atoms): 2,557 to 2,796 s each on 4 vCPUs (AMD EPYC).", "r²SCAN relaxation of the glass in our DFT code, 6 runs (107 atoms): 301 to 805 s each on 16 vCPUs (AMD EPYC, Intel Xeon).", "levels of the glass in our DFT code, once with HSE06 and twice with dielectric-dependent PBE0, 6 runs (107 atoms): 282 to 691 s each on 16 vCPUs (AMD EPYC, Intel Xeon).", "melt and quench of the insulator on the channel with PET-MAD, 10 runs (235 atoms): 1,018 to 1,513 s each on 16 vCPUs (AMD EPYC).", "r²SCAN relaxation of the stack in our DFT code, 10 runs (235 atoms): 242 to 558 s each on 16 vCPUs (AMD EPYC, Intel Xeon)."]}